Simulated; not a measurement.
{"material": "NbGa₃ on InGaP₂(001)", "family": "metallic compounds on III–V and II–VI semiconductors", "design": {"semiconductor": "InGaP2", "face": "(001)", "contact": "NbGa3"}, "name": "NbGa₃ on InGaP₂(001)", "semiconductor": "InGaP2", "semiconductor_face": "(001)", "contact": "NbGa3", "contact_structure": "relaxed from COD 8107412", "contact_space_group": "I4/mmm", "spin": "none, so any magnetic order is left out", "terminating_element": null, "segregated_element": null, "method": "Periodic cells of alternating semiconductor and contact, each with two interfaces and its own orientation of the contact, which takes the strain. The learned potential PET-MAD chose each cell's endings and arrangement. Our DFT code then relaxed all but the semiconductor's middle in r²SCAN (PAW, 480 eV). A barrier joins r²SCAN's Fermi level to the bulk's HSE06 band edges through the electrostatic potential in that middle, with spin–orbit coupling in the valence edge. It and the interface energy are means of the cell's two interfaces. The interface energy is against the bulk semiconductor and the strained contact, whose strain energy is the learned potential's, at the chemical potentials given, which are in the middle of any range that is left free, and against the pure element for any added atoms. That with no reservoir has each cell at the potentials that favour it least, of those that the two crystals allow with the difference between the two mixed elements held as given. A relaxation has settled once its forces are under 0.12 eV/Å and the next step promises under 0.03 eV, or once they are under 0.35 eV/Å and two steps have gained under 0.03 eV.", "check_against_measurements": {"summary": "This method failed its comparison with measurements on such contacts. Against 47 published barriers of cleanly laid contacts on III–V crystals, nearly all pure metals and two on an antimony-covered face, it was 0.30 eV off (root mean square), and 0.19 eV too low on average. The difference between two contacts on one crystal was 0.22 eV off, which is worse than the 0.17 eV of predicting none, though the difference between two semiconductors under one metal did beat that. These compounds, the ordered alloys and interface energies are unchecked. So these values are this method's, and aren't known to be a real contact's.", "properties": {}}, "notes": ["every interface is clean and at 0 K; the search lets the outer 3 to 4 Å of each crystal mix, which for a reactive metal can take up most or all of the contact, as that may be only 11 Å thick", "the search is short and can miss the lowest arrangement, and the barriers have no image lowering or band bending", "the k-mesh is shifted to leave out the zone's centre, so states at a band's very edge aren't sampled; a negative barrier means that the Fermi level lies in the band, and its size is rough", "VASP supplied the band edges' small steps from the k-mesh to the true extrema, and the spin–orbit shift", "the two mixed elements' chemical potentials differ as the energies of formation of InP and GaP do, or as nearly as the contact allows", "InGaP₂ is an ordered crystal, which stands for the alloy with equal parts"], "caution": "Some of these results are doubtful; see the notes after them.", "electron_barrier_eV": 0.79, "hole_barrier_eV": 0.94, "hse06_band_gap_eV": 1.73, "interface_energy_J_per_m2": 0.74, "interface_energy_with_no_reservoir_J_per_m2": 0.86, "values_are": "means over the cells", "cells_without_a_result": 0, "barrier_standard_error_eV": 0.1, "barrier_standard_error_is": "from these cells' scatter", "chemical_potentials_against_the_elements_eV": {"In": -0.08, "Ga": -0.38, "P": -0.61, "Nb": -0.25}, "cells": [{"contact_face": "(001)", "contact_strains_percent": [5.6, 5.6], "area_angstrom2": 64.1, "formula": "Ga55In16Nb18P36", "electron_barrier_eV": 0.62, "hole_barrier_eV": 1.12, "interface_energy_J_per_m2": 0.77, "k_mesh": [4, 4, 1], "largest_force_eV_per_angstrom": 0.098, "relaxation_settled": true, "thickest_mixed_layer_angstrom": 0.1, "contact_atoms": 57, "contact_atoms_over_3.6_angstrom_from_the_semiconductors": 40, "structure_from_the_learned_potential": {"lattice_angstrom": [[8.004, 0.0, 0.0], [0.0, 8.004, 0.0], [-3.993, 0.022, 39.384]], "species": ["Ga", "Ga", "Ga", "Ga", "Ga", "Ga", "Ga", "Ga", "Nb", "Ga", "Nb", "Nb", "Nb", "Nb", "Ga", "Ga", "P", "P", "P", "P", "In", "In", "In", "In", "P", "P", "P", "P", "Ga", "Ga", "Ga", "Ga", "P", "P", "P", "P", "In", "In", "In", "In", "P", "P", "P", "P", "Ga", "Ga", "Ga", "Ga", "P", "P", "P", "P", "In", "In", "In", "In", "P", "P", "P", "P", "Ga", "Ga", "Ga", "Ga", "P", "P", "P", "P", "In", "In", "In", "In", "P", "P", "P", "P", "Ga", "Ga", "Ga", "Ga", "Nb", "P", "P", "P", "P", "Nb", "Nb", "Ga", "Ga", "Ga", "Nb", "Nb", "Ga", "Ga", "Ga", "Ga", "Ga", "Ga", "Ga", "Ga", "Ga", "Nb", "Nb", "Nb", "Nb", "Ga", "Ga", "Ga", "Ga", "Ga", "Ga", "Ga", "Ga", "Ga", "Ga", "Ga", "Ga", "Nb", "Nb", "Nb", "Nb", "Ga", "Ga", "Ga", "Ga"], "cartesian_positions_angstrom": [[5.994, 0.039, -15.454], [5.997, 3.963, -15.454], [1.994, 3.962, -15.415], [1.998, 0.038, -15.413], [4.001, 2.001, -15.418], [7.992, 2.003, -15.417], [4.071, 6.008, -15.337], [7.925, 6.005, -15.336], [1.998, 6.002, -13.484], [6.0, 2.001, -13.295], [4.087, 3.939, -13.291], [4.078, 0.064, -13.289], [7.911, 3.939, -13.291], [7.918, 0.064, -13.289], [1.999, 2.006, -13.226], [6.004, 6.006, -13.209], [1.995, 7.928, -11.658], [1.997, 4.079, -11.662], [5.995, 0.0, -11.488], [5.999, 3.999, -11.488], [2.005, 2.006, -9.946], [2.004, 6.006, -9.892], [6.006, 2.0, -9.858], [6.005, 6.002, -9.848], [3.984, 2.006, -8.343], [0.023, 2.006, -8.343], [0.013, 6.008, -8.325], [3.993, 6.008, -8.324], [0.015, 0.006, -7.023], [0.015, 4.007, -7.022], [3.992, 8.011, -7.023], [3.992, 4.007, -7.022], [6.006, 0.004, -5.732], [6.006, 3.998, -5.731], [2.004, 8.005, -5.713], [2.004, 4.001, -5.713], [6.003, 6.003, -4.164], [6.003, 2.001, -4.164], [2.001, 6.003, -4.164], [2.001, 2.001, -4.164], [8.004, 6.003, -2.616], [0.0, 2.001, -2.616], [4.002, 6.003, -2.616], [4.002, 2.001, -2.616], [0.0, 0.0, -1.308], [0.0, 4.002, -1.308], [4.002, 8.004, -1.308], [4.002, 4.002, -1.308], [6.003, 0.0, 0.0], [6.003, 4.002, 0.0], [2.001, 8.004, 0.0], [2.001, 4.002, 0.0], [6.003, 6.003, 1.549], [6.003, 2.001, 1.549], [2.001, 6.003, 1.549], [2.001, 2.001, 1.549], [8.004, 6.003, 3.098], [0.0, 2.001, 3.098], [4.002, 6.003, 3.098], [4.002, 2.001, 3.098], [0.0, 0.0, 4.406], [0.0, 4.002, 4.406], [4.002, 8.004, 4.406], [4.002, 4.002, 4.406], [6.003, -0.007, 5.706], [5.997, 4.013, 5.723], [2.002, 7.994, 5.706], [2.008, 4.01, 5.723], [2.015, 1.992, 7.248], [5.982, 1.996, 7.25], [1.983, 6.018, 7.283], [6.017, 6.021, 7.283], [-0.003, 1.983, 8.765], [3.998, 1.776, 8.788], [-0.002, 5.973, 8.845], [4.0, 6.022, 8.886], [3.997, 3.915, 9.741], [8.002, 0.012, 10.057], [8.004, 3.931, 10.088], [4.003, 6.68, 11.196], [4.01, 1.836, 11.338], [2.019, 3.894, 11.451], [5.988, 3.889, 11.455], [1.992, 0.108, 11.461], [6.015, 0.105, 11.468], [5.92, 5.974, 13.229], [2.102, 5.974, 13.228], [0.011, 4.025, 13.23], [0.018, 7.98, 13.246], [4.016, 3.964, 13.335], [1.972, 2.009, 13.344], [6.058, 2.005, 13.346], [4.016, 0.073, 13.671], [0.0, 6.004, 15.401], [0.0, 2.022, 15.475], [4.001, 5.937, 15.474], [1.984, 4.029, 15.496], [6.019, 4.02, 15.5], [4.006, 2.099, 15.524], [1.94, 0.005, 15.526], [6.065, 0.014, 15.53], [0.001, 0.002, 17.599], [-0.001, 4.031, 17.6], [4.006, 0.01, 17.592], [4.004, 4.027, 17.614], [2.003, 6.017, 17.614], [2.001, 2.021, 17.61], [6.01, 6.017, 17.599], [6.012, 2.021, 17.631], [2.009, 0.017, 19.723], [1.998, 4.033, 19.73], [5.997, 0.007, 19.732], [6.004, 4.042, 19.738], [-0.012, 6.022, 19.734], [0.002, 2.027, 19.726], [4.012, 6.03, 19.733], [3.999, 2.015, 19.723], [6.005, 2.021, 21.864], [6.003, 6.025, 21.89], [2.002, 2.021, 21.802], [2.001, 6.025, 21.888], [0.006, 0.024, 21.85], [0.006, 4.02, 21.861], [4.003, 0.024, 21.864], [4.004, 4.02, 21.855]]}, "structure_relaxed_in_r2scan": {"lattice_angstrom": [[8.004, 0.0, 0.0], [0.0, 8.004, 0.0], [-3.992, 0.007, 39.389]], "species": ["Ga", "Ga", "Ga", "Ga", "Ga", "Ga", "Ga", "Ga", "Nb", "Ga", "Nb", "Nb", "Nb", "Nb", "Ga", "Ga", "P", "P", "P", "P", "In", "In", "In", "In", "P", "P", "P", "P", "Ga", "Ga", "Ga", "Ga", "P", "P", "P", "P", "In", "In", "In", "In", "P", "P", "P", "P", "Ga", "Ga", "Ga", "Ga", "P", "P", "P", "P", "In", "In", "In", "In", "P", "P", "P", "P", "Ga", "Ga", "Ga", "Ga", "P", "P", "P", "P", "In", "In", "In", "In", "P", "P", "P", "P", "Ga", "Ga", "Ga", "Ga", "Nb", "P", "P", "P", "P", "Nb", "Nb", "Ga", "Ga", "Ga", "Nb", "Nb", "Ga", "Ga", "Ga", "Ga", "Ga", "Ga", "Ga", "Ga", "Ga", "Nb", "Nb", "Nb", "Nb", "Ga", "Ga", "Ga", "Ga", "Ga", "Ga", "Ga", "Ga", "Ga", "Ga", "Ga", "Ga", "Nb", "Nb", "Nb", "Nb", "Ga", "Ga", "Ga", "Ga"], "cartesian_positions_angstrom": [[5.997, 0.013, -15.43], [5.998, 3.991, -15.431], [1.996, 3.922, -15.393], [1.998, 0.084, -15.395], [4.018, 2.002, -15.389], [7.979, 2.005, -15.387], [4.076, 6.006, -15.334], [7.922, 6.005, -15.334], [1.996, 6.005, -13.506], [6.0, 2.002, -13.307], [4.083, 3.947, -13.308], [4.082, 0.058, -13.306], [7.915, 3.948, -13.305], [7.918, 0.059, -13.306], [1.997, 2.003, -13.183], [6.001, 6.006, -13.194], [1.998, 7.941, -11.652], [1.997, 4.069, -11.654], [5.999, 0.024, -11.49], [5.998, 3.98, -11.49], [2.0, 2.003, -9.955], [1.999, 6.004, -9.928], [6.002, 2.002, -9.855], [6.001, 6.004, -9.889], [3.975, 2.003, -8.344], [0.025, 2.003, -8.344], [0.009, 6.005, -8.347], [3.99, 6.005, -8.347], [0.012, -0.003, -7.032], [0.012, 4.008, -7.032], [3.989, 8.001, -7.032], [3.989, 4.008, -7.031], [6.003, 0.002, -5.727], [6.003, 4.0, -5.727], [2.001, 8.003, -5.708], [2.001, 4.003, -5.708], [6.003, 6.003, -4.164], [6.003, 2.001, -4.164], [2.001, 6.003, -4.164], [2.001, 2.001, -4.164], [8.004, 6.003, -2.616], [0.0, 2.001, -2.616], [4.002, 6.003, -2.616], [4.002, 2.001, -2.616], [0.0, 0.0, -1.308], [0.0, 4.002, -1.308], [4.002, 8.004, -1.308], [4.002, 4.002, -1.308], [6.003, 0.0, 0.0], [6.003, 4.002, 0.0], [2.001, 8.004, 0.0], [2.001, 4.002, 0.0], [6.003, 6.003, 1.549], [6.003, 2.001, 1.549], [2.001, 6.003, 1.549], [2.001, 2.001, 1.549], [8.004, 6.003, 3.098], [0.0, 2.001, 3.098], [4.002, 6.003, 3.098], [4.002, 2.001, 3.098], [0.0, 0.0, 4.406], [0.0, 4.002, 4.406], [4.002, 8.004, 4.406], [4.002, 4.002, 4.406], [5.999, -0.005, 5.712], [5.993, 4.02, 5.726], [2.006, 7.999, 5.713], [2.012, 4.02, 5.726], [2.026, 2.002, 7.252], [5.978, 2.002, 7.252], [1.989, 6.02, 7.299], [6.017, 6.02, 7.298], [0.0, 1.995, 8.745], [4.003, 1.813, 8.801], [0.001, 5.982, 8.844], [4.004, 6.038, 8.904], [4.005, 3.943, 9.791], [8.006, 0.026, 10.053], [8.007, 3.936, 10.097], [4.006, 6.759, 11.202], [4.004, 1.794, 11.37], [2.016, 3.908, 11.46], [5.995, 3.908, 11.461], [1.945, 0.119, 11.483], [6.063, 0.117, 11.485], [5.909, 6.019, 13.221], [2.111, 6.02, 13.215], [0.006, 4.078, 13.298], [0.006, 7.964, 13.282], [4.007, 3.973, 13.407], [1.945, 1.997, 13.307], [6.066, 1.997, 13.305], [4.007, 0.119, 13.701], [-0.0, 6.012, 15.407], [-0.002, 2.017, 15.464], [4.008, 5.98, 15.416], [1.977, 4.029, 15.463], [6.033, 4.02, 15.465], [4.009, 2.069, 15.508], [1.941, -0.01, 15.494], [6.068, -0.001, 15.495], [-0.001, 0.005, 17.569], [0.001, 4.023, 17.554], [4.007, 0.014, 17.563], [4.006, 4.024, 17.556], [2.006, 6.016, 17.641], [1.999, 2.014, 17.625], [6.002, 6.016, 17.629], [6.01, 2.015, 17.658], [2.003, 0.009, 19.731], [2.005, 4.011, 19.728], [6.004, -0.004, 19.749], [6.003, 4.025, 19.745], [-0.008, 6.009, 19.726], [0.006, 2.015, 19.725], [4.017, 6.023, 19.743], [3.999, 2.006, 19.729], [6.005, 2.014, 21.839], [6.006, 6.013, 21.89], [2.003, 2.013, 21.783], [2.006, 6.013, 21.863], [0.005, 0.011, 21.908], [0.005, 4.013, 21.911], [4.003, 0.013, 21.922], [4.003, 4.012, 21.914]]}}, {"contact_face": "(001)", "contact_strains_percent": [-5.6, -5.6], "area_angstrom2": 64.1, "formula": "Ga62In20Nb20P37", "electron_barrier_eV": 0.96, "hole_barrier_eV": 0.77, "interface_energy_J_per_m2": 0.31, "k_mesh": [4, 4, 1], "largest_force_eV_per_angstrom": 0.112, "relaxation_settled": true, "thickest_mixed_layer_angstrom": 0.0, "contact_atoms": 66, "contact_atoms_over_3.6_angstrom_from_the_semiconductors": 40, "structure_from_the_learned_potential": {"lattice_angstrom": [[8.004, 0.0, 0.0], [0.0, 8.004, 0.0], [3.651, -1.278, 41.919]], "species": ["Ga", "Ga", "Ga", "Ga", "Ga", "Ga", "Ga", "Ga", "Ga", "Ga", "Nb", "Nb", "Nb", "Nb", "Nb", "Ga", "P", "P", "P", "P", "In", "In", "In", "In", "P", "P", "P", "P", "Ga", "Ga", "Ga", "Ga", "P", "P", "P", "P", "In", "In", "In", "In", "P", "P", "P", "P", "Ga", "Ga", "Ga", "Ga", "P", "P", "P", "P", "In", "In", "In", "In", "P", "P", "P", "P", "Ga", "Ga", "Ga", "Ga", "P", "P", "P", "P", "In", "In", "In", "In", "P", "P", "P", "P", "Ga", "Ga", "Ga", "Ga", "P", "P", "P", "P", "In", "In", "In", "In", "P", "Ga", "Ga", "Ga", "Ga", "Ga", "Nb", "Nb", "Nb", "Nb", "Nb", "Ga", "Ga", "Ga", "Ga", "Ga", "Ga", "Ga", "Ga", "Ga", "Ga", "Ga", "Ga", "Ga", "Ga", "Ga", "Nb", "Nb", "Nb", "Nb", "Nb", "Ga", "Ga", "Ga", "Ga", "Ga", "Ga", "Ga", "Ga", "Ga", "Ga", "Ga", "Ga", "Ga", "Ga", "Ga", "Nb", "Nb", "Nb", "Nb", "Nb"], "cartesian_positions_angstrom": [[4.338, 3.247, -14.955], [1.934, 4.037, -14.956], [6.738, 2.449, -14.956], [1.131, 1.64, -14.948], [7.543, 4.839, -14.951], [0.338, 7.244, -14.941], [5.938, 0.041, -14.879], [2.738, 6.443, -14.872], [3.532, 0.843, -14.87], [5.142, 5.642, -14.877], [0.332, 3.22, -12.845], [3.504, 4.746, -12.816], [5.188, 1.753, -12.81], [6.845, 6.412, -12.789], [1.837, 0.074, -12.735], [4.378, 7.272, -12.21], [7.495, 0.849, -12.088], [1.167, 5.553, -12.031], [2.706, 2.469, -12.021], [5.958, 4.041, -11.871], [6.091, 6.091, -9.992], [5.925, 1.989, -9.971], [2.01, 6.512, -9.818], [1.994, 1.487, -9.786], [4.065, 5.998, -8.395], [7.947, 2.02, -8.382], [0.005, 6.035, -8.304], [4.0, 1.966, -8.29], [-0.036, 0.028, -7.011], [0.015, 4.012, -7.041], [4.038, 7.974, -7.001], [3.996, 4.002, -7.046], [6.006, -0.002, -5.687], [6.006, 4.003, -5.734], [2.0, 8.003, -5.728], [2.007, 4.003, -5.725], [6.003, 6.003, -4.164], [6.003, 2.001, -4.164], [2.001, 6.003, -4.164], [2.001, 2.001, -4.164], [8.004, 6.003, -2.616], [0.0, 2.001, -2.616], [4.002, 6.003, -2.616], [4.002, 2.001, -2.616], [0.0, 0.0, -1.308], [0.0, 4.002, -1.308], [4.002, 8.004, -1.308], [4.002, 4.002, -1.308], [6.003, 0.0, 0.0], [6.003, 4.002, 0.0], [2.001, 8.004, 0.0], [2.001, 4.002, 0.0], [6.003, 6.003, 1.549], [6.003, 2.001, 1.549], [2.001, 6.003, 1.549], [2.001, 2.001, 1.549], [8.004, 6.003, 3.098], [0.0, 2.001, 3.098], [4.002, 6.003, 3.098], [4.002, 2.001, 3.098], [0.0, 0.0, 4.406], [0.0, 4.002, 4.406], [4.002, 8.004, 4.406], [4.002, 4.002, 4.406], [5.996, 0.003, 5.708], [5.996, 4.015, 5.711], [2.009, 7.979, 5.711], [2.009, 3.987, 5.709], [5.969, 2.011, 7.254], [2.03, 1.979, 7.254], [5.999, 6.017, 7.272], [1.999, 5.978, 7.273], [8.001, 1.988, 8.736], [8.001, 5.991, 8.813], [3.999, 5.993, 8.84], [3.999, 1.99, 8.861], [-0.002, 3.943, 10.072], [8.003, 0.033, 10.074], [3.999, 4.008, 10.174], [4.003, 7.977, 10.176], [1.952, 4.115, 11.421], [6.051, 7.856, 11.424], [6.042, 3.794, 11.438], [1.959, 0.173, 11.441], [6.48, 5.774, 12.98], [1.512, 6.193, 12.98], [1.893, 2.198, 13.09], [6.095, 1.772, 13.093], [3.997, 5.969, 14.015], [3.994, 1.964, 15.123], [7.271, 3.568, 15.175], [0.724, 0.364, 15.18], [2.356, 5.031, 15.465], [5.635, 6.9, 15.469], [7.998, 5.97, 15.758], [3.168, 7.546, 15.926], [4.82, 4.386, 15.927], [1.618, 2.655, 15.939], [6.371, 1.278, 15.94], [0.789, 4.36, 17.97], [7.199, 7.575, 17.97], [6.41, 5.176, 17.994], [1.578, 6.76, 17.995], [3.198, 3.552, 18.02], [4.788, 0.379, 18.02], [7.995, 1.966, 18.027], [3.993, 5.967, 18.029], [2.39, 1.147, 18.041], [5.596, 2.783, 18.041], [3.197, 7.562, 20.179], [7.993, 5.965, 20.202], [4.786, 4.369, 20.178], [1.586, 2.756, 20.158], [6.397, 1.171, 20.158], [3.991, 1.964, 20.339], [0.787, 0.35, 20.327], [5.605, 6.768, 20.318], [2.378, 5.164, 20.318], [7.195, 3.578, 20.327], [2.387, 1.16, 22.516], [7.193, 7.567, 22.534], [3.99, 5.966, 22.52], [0.787, 4.365, 22.531], [5.593, 2.766, 22.516], [4.794, 0.36, 22.516], [1.589, 6.763, 22.535], [6.39, 5.167, 22.534], [3.186, 3.566, 22.515], [7.992, 1.963, 22.515], [3.989, 1.962, 24.787], [0.788, 0.356, 24.837], [5.596, 6.764, 24.848], [2.382, 5.162, 24.842], [7.19, 3.567, 24.829], [4.788, 4.368, 24.726], [1.585, 2.762, 24.717], [6.393, 1.16, 24.724], [3.191, 7.561, 24.729], [7.99, 5.964, 24.758]]}, "structure_relaxed_in_r2scan": {"lattice_angstrom": [[8.004, 0.0, 0.0], [0.0, 8.004, 0.0], [3.787, -1.236, 42.041]], "species": ["Ga", "Ga", "Ga", "Ga", "Ga", "Ga", "Ga", "Ga", "Ga", "Ga", "Nb", "Nb", "Nb", "Nb", "Nb", "Ga", "P", "P", "P", "P", "In", "In", "In", "In", "P", "P", "P", "P", "Ga", "Ga", "Ga", "Ga", "P", "P", "P", "P", "In", "In", "In", "In", "P", "P", "P", "P", "Ga", "Ga", "Ga", "Ga", "P", "P", "P", "P", "In", "In", "In", "In", "P", "P", "P", "P", "Ga", "Ga", "Ga", "Ga", "P", "P", "P", "P", "In", "In", "In", "In", "P", "P", "P", "P", "Ga", "Ga", "Ga", "Ga", "P", "P", "P", "P", "In", "In", "In", "In", "P", "Ga", "Ga", "Ga", "Ga", "Ga", "Nb", "Nb", "Nb", "Nb", "Nb", "Ga", "Ga", "Ga", "Ga", "Ga", "Ga", "Ga", "Ga", "Ga", "Ga", "Ga", "Ga", "Ga", "Ga", "Ga", "Nb", "Nb", "Nb", "Nb", "Nb", "Ga", "Ga", "Ga", "Ga", "Ga", "Ga", "Ga", "Ga", "Ga", "Ga", "Ga", "Ga", "Ga", "Ga", "Ga", "Nb", "Nb", "Nb", "Nb", "Nb"], "cartesian_positions_angstrom": [[4.208, 3.215, -14.977], [1.807, 4.006, -14.966], [6.609, 2.419, -14.984], [1.002, 1.606, -14.958], [7.411, 4.81, -14.967], [0.209, 7.215, -14.959], [5.8, 0.003, -14.946], [2.606, 6.415, -14.913], [3.404, 0.813, -14.919], [5.004, 5.608, -14.913], [0.208, 3.22, -12.878], [3.359, 4.722, -12.844], [5.059, 1.689, -12.872], [6.672, 6.373, -12.806], [1.715, 0.039, -12.758], [4.224, 7.223, -12.216], [7.306, 0.846, -12.116], [1.06, 5.564, -12.061], [2.572, 2.404, -12.072], [5.836, 4.01, -11.932], [6.071, 6.076, -9.997], [6.028, 2.101, -9.974], [1.962, 6.499, -9.838], [2.032, 1.464, -9.79], [4.032, 5.981, -8.424], [8.006, 2.042, -8.366], [-0.017, 6.042, -8.3], [4.06, 1.945, -8.337], [-0.028, 0.031, -7.011], [0.041, 4.028, -7.027], [4.061, 7.955, -7.031], [4.019, 3.988, -7.073], [6.012, -0.001, -5.684], [6.018, 4.004, -5.735], [2.019, 8.008, -5.74], [2.037, 4.002, -5.724], [6.003, 6.003, -4.164], [6.003, 2.001, -4.164], [2.001, 6.003, -4.164], [2.001, 2.001, -4.164], [8.004, 6.003, -2.616], [0.0, 2.001, -2.616], [4.002, 6.003, -2.616], [4.002, 2.001, -2.616], [0.0, 0.0, -1.308], [0.0, 4.002, -1.308], [4.002, 8.004, -1.308], [4.002, 4.002, -1.308], [6.003, 0.0, 0.0], [6.003, 4.002, 0.0], [2.001, 8.004, 0.0], [2.001, 4.002, 0.0], [6.003, 6.003, 1.549], [6.003, 2.001, 1.549], [2.001, 6.003, 1.549], [2.001, 2.001, 1.549], [8.004, 6.003, 3.098], [0.0, 2.001, 3.098], [4.002, 6.003, 3.098], [4.002, 2.001, 3.098], [0.0, 0.0, 4.406], [0.0, 4.002, 4.406], [4.002, 8.004, 4.406], [4.002, 4.002, 4.406], [5.995, 0.004, 5.715], [5.994, 4.019, 5.721], [2.009, 7.982, 5.721], [2.008, 3.993, 5.714], [5.965, 2.009, 7.258], [2.035, 1.987, 7.257], [5.994, 6.021, 7.286], [2.006, 5.978, 7.286], [8.002, 1.994, 8.736], [8.002, 5.996, 8.821], [4.0, 5.996, 8.866], [3.999, 1.994, 8.871], [-0.011, 3.944, 10.077], [8.012, 0.041, 10.076], [4.02, 4.002, 10.198], [3.978, 7.988, 10.197], [1.95, 4.133, 11.406], [6.05, 7.854, 11.403], [6.063, 3.796, 11.489], [1.936, 0.186, 11.49], [6.486, 5.81, 12.98], [1.509, 6.177, 12.982], [1.837, 2.259, 13.105], [6.151, 1.721, 13.103], [3.996, 5.977, 14.013], [3.989, 1.976, 15.258], [7.255, 3.592, 15.208], [0.726, 0.366, 15.212], [2.349, 5.034, 15.451], [5.632, 6.926, 15.453], [7.993, 5.98, 15.748], [3.172, 7.562, 15.96], [4.808, 4.393, 15.959], [1.604, 2.651, 15.946], [6.375, 1.307, 15.947], [0.789, 4.364, 18.005], [7.189, 7.593, 18.003], [6.406, 5.19, 18.002], [1.574, 6.768, 18.002], [3.196, 3.562, 18.04], [4.782, 0.39, 18.041], [7.992, 1.976, 18.059], [3.99, 5.978, 18.05], [2.383, 1.16, 18.077], [5.597, 2.792, 18.076], [3.189, 7.576, 20.247], [7.992, 5.978, 20.136], [4.79, 4.38, 20.242], [1.587, 2.773, 20.22], [6.392, 1.178, 20.218], [3.99, 1.975, 20.353], [0.784, 0.367, 20.368], [5.597, 6.779, 20.348], [2.382, 5.176, 20.348], [7.195, 3.584, 20.368], [2.388, 1.171, 22.564], [7.194, 7.574, 22.555], [3.989, 5.978, 22.562], [0.783, 4.38, 22.556], [5.59, 2.779, 22.559], [4.795, 0.374, 22.56], [1.584, 6.773, 22.556], [6.393, 5.18, 22.556], [3.184, 3.576, 22.558], [7.991, 1.976, 22.56], [3.988, 1.976, 24.87], [0.786, 0.372, 24.886], [5.594, 6.778, 24.917], [2.384, 5.175, 24.901], [7.192, 3.578, 24.899], [4.79, 4.377, 24.788], [1.587, 2.777, 24.774], [6.389, 1.175, 24.778], [3.192, 7.576, 24.791], [7.988, 5.976, 24.805]]}}, {"contact_face": "(001)", "contact_strains_percent": [5.6, 5.6], "area_angstrom2": 80.1, "formula": "Ga80In25Nb20P44", "electron_barrier_eV": 0.8, "hole_barrier_eV": 0.93, "interface_energy_J_per_m2": 1.15, "k_mesh": [4, 4, 1], "largest_force_eV_per_angstrom": 0.101, "relaxation_settled": true, "thickest_mixed_layer_angstrom": 0.0, "contact_atoms": 80, "contact_atoms_over_3.6_angstrom_from_the_semiconductors": 57, "structure_from_the_learned_potential": {"lattice_angstrom": [[4.002, 8.004, 0.0], [-8.004, 4.002, 0.0], [2.426, -0.001, 43.203]], "species": ["Ga", "Ga", "Ga", "Ga", "Ga", "Ga", "Ga", "Ga", "Ga", "Ga", "Nb", "Nb", "Ga", "Nb", "Nb", "Nb", "Ga", "Ga", "Ga", "P", "P", "P", "P", "Ga", "In", "In", "In", "In", "In", "P", "P", "P", "P", "P", "Ga", "Ga", "Ga", "Ga", "Ga", "P", "P", "P", "P", "P", "In", "In", "In", "In", "In", "P", "P", "P", "P", "P", "Ga", "Ga", "Ga", "Ga", "Ga", "P", "P", "P", "P", "P", "In", "In", "In", "In", "In", "P", "P", "P", "P", "P", "Ga", "Ga", "Ga", "Ga", "Ga", "P", "P", "P", "P", "P", "In", "In", "In", "In", "In", "P", "P", "P", "P", "P", "Ga", "Ga", "Ga", "Ga", "Ga", "P", "P", "P", "P", "P", "In", "In", "In", "In", "In", "Ga", "Ga", "Ga", "Ga", "Ga", "Ga", "Ga", "Ga", "Ga", "Ga", "Nb", "Nb", "Nb", "Nb", "Ga", "Ga", "Ga", "Ga", "Ga", "Nb", "Ga", "Ga", "Ga", "Ga", "Ga", "Ga", "Ga", "Ga", "Ga", "Ga", "Nb", "Nb", "Nb", "Nb", "Nb", "Ga", "Ga", "Ga", "Ga", "Ga", "Ga", "Ga", "Ga", "Ga", "Ga", "Ga", "Ga", "Ga", "Ga", "Ga", "Nb", "Nb", "Nb", "Nb", "Nb", "Ga", "Ga", "Ga", "Ga", "Ga"], "cartesian_positions_angstrom": [[-4.912, 7.189, -15.404], [-4.616, 10.086, -15.293], [-5.179, 4.267, -15.306], [-2.416, 3.885, -15.312], [0.72, 6.528, -15.262], [1.126, 9.254, -15.25], [-1.929, 6.737, -15.165], [-1.569, 9.594, -15.125], [-0.208, 0.88, -15.08], [0.276, 3.746, -15.047], [-3.468, 8.35, -13.56], [-6.212, 5.894, -13.484], [-3.494, 5.133, -13.255], [-0.234, 8.072, -13.154], [1.804, 5.583, -12.981], [-1.793, 2.502, -12.984], [-3.835, 11.154, -12.92], [-4.443, 2.719, -12.495], [-1.067, 5.56, -12.444], [0.351, 3.59, -12.416], [1.993, 8.04, -12.045], [-6.156, 4.022, -11.509], [-2.071, 8.191, -11.446], [-4.947, 7.73, -11.467], [-2.041, 2.266, -10.134], [1.947, 5.977, -10.048], [-2.028, 5.957, -9.922], [-5.977, 6.064, -9.756], [-2.08, 10.057, -9.698], [-0.095, 2.018, -8.404], [-3.93, 2.023, -8.363], [0.015, 6.033, -8.372], [-4.146, 10.036, -8.308], [-3.953, 5.922, -8.249], [-3.965, 3.958, -6.959], [-4.008, 7.997, -7.014], [-0.034, 0.042, -7.026], [0.012, 4.017, -7.066], [0.018, 8.014, -7.048], [-6.015, 3.999, -5.728], [1.992, 3.995, -5.726], [1.99, 8.012, -5.711], [-1.956, 3.998, -5.702], [-1.989, 8.011, -5.738], [-2.001, 10.005, -4.164], [-6.003, 6.003, -4.164], [2.001, 6.003, -4.164], [-2.001, 2.001, -4.164], [-2.001, 6.003, -4.164], [0.0, 10.005, -2.616], [-4.002, 6.003, -2.616], [-4.002, 10.005, -2.616], [0.0, 2.001, -2.616], [0.0, 6.003, -2.616], [-4.002, 4.002, -1.308], [-4.002, 8.004, -1.308], [0.0, 0.0, -1.308], [0.0, 4.002, -1.308], [0.0, 8.004, -1.308], [-6.003, 4.002, 0.0], [2.001, 4.002, 0.0], [2.001, 8.004, 0.0], [-2.001, 4.002, 0.0], [-2.001, 8.004, 0.0], [-2.001, 10.005, 1.549], [-6.003, 6.003, 1.549], [2.001, 6.003, 1.549], [-2.001, 2.001, 1.549], [-2.001, 6.003, 1.549], [0.0, 10.005, 3.098], [-4.002, 6.003, 3.098], [-4.002, 10.005, 3.098], [0.0, 2.001, 3.098], [0.0, 6.003, 3.098], [-4.002, 4.002, 4.406], [-4.002, 8.004, 4.406], [0.0, 0.0, 4.406], [0.0, 4.002, 4.406], [0.0, 8.004, 4.406], [-6.004, 3.996, 5.714], [2.006, 3.995, 5.708], [2.002, 7.999, 5.722], [-2.005, 3.997, 5.709], [-1.999, 7.998, 5.712], [-2.014, 5.996, 7.258], [-5.999, 6.001, 7.259], [-2.004, 9.999, 7.261], [-2.014, 2.005, 7.267], [2.01, 5.988, 7.265], [-0.008, 5.984, 8.791], [0.003, 1.996, 8.797], [-3.992, 9.943, 8.83], [-4.017, 2.041, 8.83], [-4.007, 5.996, 8.837], [-0.015, 8.007, 10.054], [-3.985, 11.976, 10.058], [-0.004, 3.992, 10.109], [-3.999, 4.035, 10.185], [-4.007, 7.955, 10.192], [2.0, 7.98, 11.299], [-6.048, 4.079, 11.458], [-1.948, 7.893, 11.462], [1.949, 3.99, 11.493], [-1.959, 3.985, 11.494], [-1.973, 9.989, 12.854], [-1.849, 1.875, 12.947], [1.799, 6.091, 12.96], [-6.437, 6.065, 13.149], [-1.598, 5.904, 13.165], [-3.306, 1.682, 15.238], [-4.776, 10.342, 15.252], [-0.416, 1.256, 15.273], [0.349, 6.781, 15.281], [-0.026, 4.017, 15.309], [-2.89, 4.42, 15.354], [-2.608, 7.215, 15.378], [-5.183, 7.604, 15.353], [-5.469, 4.808, 15.382], [-2.041, 10.011, 15.418], [-7.264, 3.662, 17.29], [-0.806, 8.369, 17.294], [-1.604, 2.825, 17.372], [1.539, 5.21, 17.38], [1.967, 8.021, 17.293], [-1.262, 5.606, 17.374], [1.195, 2.423, 17.374], [-4.425, 3.194, 17.47], [-3.648, 8.831, 17.472], [-4.034, 6.013, 17.518], [-5.657, 4.833, 19.543], [-0.04, 4.014, 19.523], [-2.426, 7.194, 19.548], [3.132, 6.435, 19.496], [0.792, 9.594, 19.496], [-5.263, 7.606, 19.555], [0.372, 6.812, 19.497], [-2.038, 10.014, 19.518], [-0.445, 1.218, 19.491], [-2.815, 4.427, 19.557], [-1.232, 5.622, 21.666], [-3.64, 8.83, 21.645], [1.964, 8.014, 21.623], [-4.44, 3.198, 21.643], [1.158, 2.41, 21.649], [-4.038, 6.016, 21.666], [1.564, 5.216, 21.653], [-0.834, 8.412, 21.63], [-3.241, 11.62, 21.626], [-1.64, 2.814, 21.65], [-2.865, 4.42, 23.77], [-5.246, 7.607, 23.765], [0.365, 6.826, 23.766], [-2.03, 10.018, 23.759], [-0.432, 1.214, 23.746], [-2.434, 7.23, 23.772], [3.172, 6.428, 23.75], [0.741, 9.619, 23.759], [-5.643, 4.807, 23.765], [-0.036, 4.01, 23.755], [1.588, 5.182, 25.927], [-0.851, 8.412, 25.974], [-3.175, 11.661, 25.894], [-1.706, 2.782, 25.873], [-4.098, 6.029, 25.98], [-1.23, 5.586, 25.854], [-3.658, 8.838, 25.832], [1.971, 8.005, 25.875], [-4.453, 3.219, 25.916], [1.133, 2.412, 25.874]]}, "structure_relaxed_in_r2scan": {"lattice_angstrom": [[4.002, 8.004, 0.0], [-8.004, 4.002, 0.0], [2.463, 0.004, 43.236]], "species": ["Ga", "Ga", "Ga", "Ga", "Ga", "Ga", "Ga", "Ga", "Ga", "Ga", "Nb", "Nb", "Ga", "Nb", "Nb", "Nb", "Ga", "Ga", "Ga", "P", "P", "P", "P", "Ga", "In", "In", "In", "In", "In", "P", "P", "P", "P", "P", "Ga", "Ga", "Ga", "Ga", "Ga", "P", "P", "P", "P", "P", "In", "In", "In", "In", "In", "P", "P", "P", "P", "P", "Ga", "Ga", "Ga", "Ga", "Ga", "P", "P", "P", "P", "P", "In", "In", "In", "In", "In", "P", "P", "P", "P", "P", "Ga", "Ga", "Ga", "Ga", "Ga", "P", "P", "P", "P", "P", "In", "In", "In", "In", "In", "P", "P", "P", "P", "P", "Ga", "Ga", "Ga", "Ga", "Ga", "P", "P", "P", "P", "P", "In", "In", "In", "In", "In", "Ga", "Ga", "Ga", "Ga", "Ga", "Ga", "Ga", "Ga", "Ga", "Ga", "Nb", "Nb", "Nb", "Nb", "Ga", "Ga", "Ga", "Ga", "Ga", "Nb", "Ga", "Ga", "Ga", "Ga", "Ga", "Ga", "Ga", "Ga", "Ga", "Ga", "Nb", "Nb", "Nb", "Nb", "Nb", "Ga", "Ga", "Ga", "Ga", "Ga", "Ga", "Ga", "Ga", "Ga", "Ga", "Ga", "Ga", "Ga", "Ga", "Ga", "Nb", "Nb", "Nb", "Nb", "Nb", "Ga", "Ga", "Ga", "Ga", "Ga"], "cartesian_positions_angstrom": [[-4.89, 7.206, -15.274], [-4.637, 10.152, -15.296], [-5.22, 4.352, -15.197], [-2.434, 3.883, -15.301], [0.671, 6.444, -15.247], [1.094, 9.171, -15.216], [-1.975, 6.731, -15.167], [-1.554, 9.647, -15.165], [-0.192, 0.919, -15.019], [0.27, 3.726, -15.09], [-3.424, 8.522, -13.572], [-5.894, 5.934, -13.127], [-3.407, 4.896, -13.121], [-0.381, 7.909, -13.168], [1.779, 5.408, -13.038], [-1.807, 2.365, -13.024], [-3.931, 11.182, -12.906], [-4.426, 2.479, -12.437], [-1.074, 5.421, -12.256], [0.272, 3.501, -12.63], [1.855, 7.84, -11.983], [-6.135, 3.885, -11.557], [-2.189, 8.228, -11.335], [-4.732, 7.767, -11.435], [-2.052, 2.204, -10.157], [1.984, 5.879, -10.025], [-2.03, 6.007, -9.864], [-5.983, 5.978, -9.909], [-2.058, 10.083, -9.629], [-0.06, 2.034, -8.455], [-3.914, 2.029, -8.34], [0.034, 6.05, -8.365], [-4.137, 10.061, -8.275], [-4.011, 5.954, -8.282], [-3.973, 3.986, -6.97], [-4.024, 8.003, -7.012], [-0.028, 0.076, -7.031], [0.01, 4.021, -7.087], [0.029, 8.02, -7.034], [-6.013, 4.004, -5.723], [1.979, 3.999, -5.72], [2.001, 8.024, -5.7], [-1.959, 4.001, -5.712], [-1.996, 8.009, -5.736], [-2.001, 10.005, -4.164], [-6.003, 6.003, -4.164], [2.001, 6.003, -4.164], [-2.001, 2.001, -4.164], [-2.001, 6.003, -4.164], [0.0, 10.005, -2.616], [-4.002, 6.003, -2.616], [-4.002, 10.005, -2.616], [0.0, 2.001, -2.616], [0.0, 6.003, -2.616], [-4.002, 4.002, -1.308], [-4.002, 8.004, -1.308], [0.0, 0.0, -1.308], [0.0, 4.002, -1.308], [0.0, 8.004, -1.308], [-6.003, 4.002, 0.0], [2.001, 4.002, 0.0], [2.001, 8.004, 0.0], [-2.001, 4.002, 0.0], [-2.001, 8.004, 0.0], [-2.001, 10.005, 1.549], [-6.003, 6.003, 1.549], [2.001, 6.003, 1.549], [-2.001, 2.001, 1.549], [-2.001, 6.003, 1.549], [0.0, 10.005, 3.098], [-4.002, 6.003, 3.098], [-4.002, 10.005, 3.098], [0.0, 2.001, 3.098], [0.0, 6.003, 3.098], [-4.002, 4.002, 4.406], [-4.002, 8.004, 4.406], [0.0, 0.0, 4.406], [0.0, 4.002, 4.406], [0.0, 8.004, 4.406], [-6.006, 3.999, 5.711], [2.005, 3.996, 5.703], [2.001, 8.001, 5.718], [-2.006, 4.003, 5.704], [-1.999, 8.004, 5.71], [-2.009, 6.001, 7.254], [-6.001, 6.002, 7.257], [-2.004, 10.003, 7.264], [-2.012, 2.009, 7.258], [2.006, 5.988, 7.258], [-0.006, 5.986, 8.785], [-0.002, 2.007, 8.787], [-4.002, 9.943, 8.818], [-4.01, 2.051, 8.818], [-4.004, 6.0, 8.821], [-0.027, 8.014, 10.038], [-3.987, 11.982, 10.037], [-0.008, 3.996, 10.12], [-3.992, 4.042, 10.169], [-4.019, 7.954, 10.176], [1.994, 7.996, 11.269], [-6.051, 4.09, 11.414], [-1.959, 7.903, 11.426], [1.946, 3.98, 11.499], [-1.962, 4.013, 11.501], [-1.995, 10.003, 12.812], [-1.923, 1.887, 12.924], [1.891, 6.102, 12.929], [-6.404, 6.031, 13.155], [-1.629, 5.956, 13.173], [-3.282, 1.674, 15.244], [-4.81, 10.367, 15.263], [-0.458, 1.242, 15.242], [0.391, 6.8, 15.244], [-0.022, 4.02, 15.283], [-2.902, 4.4, 15.382], [-2.62, 7.23, 15.382], [-5.191, 7.641, 15.383], [-5.472, 4.803, 15.387], [-2.047, 10.015, 15.372], [-7.226, 3.623, 17.313], [-0.863, 8.413, 17.316], [-1.587, 2.835, 17.405], [1.507, 5.215, 17.418], [1.959, 8.027, 17.336], [-1.262, 5.621, 17.347], [1.183, 2.419, 17.354], [-4.413, 3.202, 17.531], [-3.676, 8.832, 17.532], [-4.041, 6.018, 17.522], [-5.648, 4.831, 19.572], [-0.042, 4.014, 19.556], [-2.441, 7.205, 19.575], [3.121, 6.434, 19.535], [0.795, 9.605, 19.534], [-5.269, 7.604, 19.582], [0.338, 6.809, 19.532], [-2.04, 10.016, 19.549], [-0.427, 1.227, 19.527], [-2.812, 4.43, 19.58], [-1.243, 5.625, 21.686], [-3.642, 8.82, 21.664], [1.957, 8.019, 21.646], [-4.445, 3.209, 21.659], [1.155, 2.4, 21.675], [-4.042, 6.016, 21.711], [1.558, 5.213, 21.69], [-0.838, 8.416, 21.692], [-3.249, 11.617, 21.678], [-1.647, 2.819, 21.694], [-2.849, 4.428, 23.822], [-5.237, 7.602, 23.815], [0.355, 6.827, 23.814], [-2.021, 10.014, 23.8], [-0.454, 1.215, 23.786], [-2.415, 7.206, 23.838], [3.17, 6.423, 23.79], [0.732, 9.626, 23.812], [-5.64, 4.805, 23.818], [-0.046, 4.037, 23.802], [1.557, 5.212, 25.902], [-0.856, 8.443, 25.965], [-3.227, 11.622, 25.892], [-1.701, 2.842, 25.923], [-4.036, 6.029, 26.04], [-1.209, 5.614, 25.992], [-3.664, 8.823, 25.878], [1.967, 8.027, 25.962], [-4.459, 3.255, 26.033], [1.149, 2.406, 25.914]]}}], "notes_on_the_results": {"notes": ["the search could add or remove atoms at the chemical potentials given, as if from a reservoir, and the interface energy includes what that gained; had the two crystals been their only source, with pure elements left over or the alloy's proportions shifted, the same cells would give 0.86 J/m², or less if those elements reacted in turn", "along (001) this ordered alloy is a stack of pure planes, and the search tried only three of each face's four endings, so which parent compound's layer meets the contact, and a surplus of up to a plane, may come from that limit or from only a slight preference"]}, "run_times": ["structure search with the learned potential PET-MAD, 3 runs (125 to 169 atoms): 412 to 944 s each on 16 vCPUs (AMD EPYC, Intel Xeon).", "r²SCAN relaxation in our DFT code, 3 runs (125 to 169 atoms): 116 to 299 s each on 16 vCPUs (AMD EPYC).", "r²SCAN single point in our DFT code (125 atoms): 719 s on 16 vCPUs (AMD EPYC).", "r²SCAN single point in our DFT code (139 atoms): 214 s on 16 vCPUs (AMD EPYC).", "r²SCAN single point in our DFT code (169 atoms): 183 s on 60 vCPUs (Intel Xeon)."]}